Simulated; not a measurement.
{"formula": "Ag3SiF8", "space_group": "C222", "property": "band gap", "method": {"name": "HSE06, without phonons or spin–orbit coupling", "program": "dft", "known_error": "In our tests HSE06 and r²SCAN disagreed on which magnets are half-metals, as on Co₂MnSi and Co₂FeSi, and we have no test of one spin's gap against measurement."}, "notes": ["HSE06 exaggerates a metal's splitting of the spins, and can make a half-metal of one that really has no such gap, or no moments.", "The calculation keeps the crystal's symmetry, so it could miss a gap that needs orbitals or charges to order, or atoms to pair.", "The remaining notes are on the crystal's structure and ground state.", "Without a U, r²SCAN can turn an insulating oxide or halide with moments into a metal.", "r²SCAN can give a metal moments that are too large, or that the real one lacks, and can choose the wrong order."], "caution": "The crystal's structure or ground state is in some doubt; see the notes after the results.", "structure": {"cell": {"a": 5.55, "b": 10.488, "c": 6.731}, "sites": [["Ag", "2a", 0, 0, 0], ["Ag", "4k", 0.25, 0.25, 0.7534], ["Si", "2d", 0, 0, 0.5], ["F", "4g", 0, 0.206, 0], ["F", "4h", 0, 0.1652, 0.5], ["F", "8l", 0.2143, 0.0032, 0.6771]], "relaxed_in": "r²SCAN", "starting_structure": "a calculated one from the Alexandria database"}, "values": {"band_gap_eV": 0.0, "gap_of_one_spin_eV": 4.21, "sizes_of_the_largest_moments_within_atomic_spheres_μB": {"Ag": 0.22, "F": 0.14}}, "ground_state": {"method": "r²SCAN", "program": "dft", "energy_above_hull_meV_per_atom": 63, "band_gap_eV": 0.0, "magnetic_order": "ferromagnetic", "kind_of_order_is_decided_in_this_method": false}, "notes_on_the_results": {"notes": ["It is a half-metal in HSE06: the majority spin has a gap of 4.21 eV, with the Fermi level about 0.8 eV above the gap's lower edge.", "In r²SCAN it is a half-metal too.", "The remaining notes are on the crystal's structure and ground state.", "The magnetic order is undecided, since the lowest states are too close to rank with confidence.", "The ground state's Fermi level lies about 0.5 eV below a gap of about 2.1 eV, with 1 hole between them for every 12 atoms."]}, "run_times": {"this_property": ["HSE06 single point with band energies, 2 runs (12 atoms, 90 k-points, bands at 9 k-points, spin-polarised): 6.0 to 11 min each on 16 vCPUs (AMD EPYC).", "PBEsol+U single point, 2 runs (12 atoms, 3×3×3 k-mesh, spin-polarised): 7 to 8 s each on 4 vCPUs (AMD EPYC).", "PBEsol+U search for the lowest filling of the orbitals (12 atoms, 3×3×3 k-mesh, spin-polarised, light settings): 11 s on 4 vCPUs (AMD EPYC).", "Together these used 4.6 vCPU-hours."]}}